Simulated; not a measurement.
{"formula": "Na3AlF6", "space_group": "Immm", "property": "relaxed structure and formation energy", "method": {"name": "r²SCAN", "program": "dft", "known_error": "On oxides and halides in our tests, it missed measured formation enthalpies by 0.07 eV per atom and volumes by 1% on average. Its competing phases and elements may have used any of our builds. Put on one zero, their energies agreed within 0.13 meV per atom in nine of ten, but about one magnetic run in fifty ended in another state."}, "notes": ["A learned potential took the relaxation's first steps, and DFT finished it. No distortion of lower symmetry was looked for, except any that an order of spins or orbitals brings, so the crystal may be unstable against one.", "The hull is built from a list of measured and predicted phases of these elements, in the same method. Most of those were relaxed by a learned potential and then loosely by DFT, which in a few left the potential's cell as it was.", "A label such as Na1 counts that element's sites, in the structure's order.", "The formation energy is relative to bcc Na, fcc Al and F₂ molecules.", "A real form can lie above another if it is made at high pressure or temperature. DFT can also misrank two forms, as r²SCAN puts rutile above anatase, and hcp Co above bcc.", "The gap of a halide in r²SCAN is typically 25 to 35% too narrow, by our tests."], "caution": "Some of these results are doubtful; see the notes after them.", "structure": {"cell": {"a": 5.445, "b": 5.711, "c": 7.905}, "sites": [["Na", "2a", 0, 0, 0], ["Na", "4j", 0.5, 0, 0.281], ["Al", "2c", 0.5, 0.5, 0], ["F", "4i", 0, 0, 0.2726], ["F", "8n", 0.2633, 0.281, 0]], "relaxed_in": "r²SCAN", "before_relaxation": {"source": "a calculated one from the Materials Project", "space_group": "Immm", "cell": {"a": 5.544, "b": 5.822, "c": 8.056}, "sites": [["Na", "2a", 0, 0, 0], ["Na", "4j", 0.5, 0, 0.2814], ["Al", "2c", 0.5, 0.5, 0], ["F", "4i", 0, 0, 0.2738], ["F", "8n", 0.2643, 0.2821, 0]]}}, "values": {"formation_energy_eV_per_atom": -3.335, "energy_above_hull_meV_per_atom": 68, "cohesive_energy_eV_per_atom": 4.54, "band_gap_eV": 7.03, "gap_is_direct": true, "least_direct_gap_eV": 7.03, "density_g_per_cm3": 2.84, "volume_Å3_per_atom": 12.29, "magnetic_order": "none", "dimensions_of_bonding": 3, "is_polar": false, "nearest_neighbours_Å": {"Al–F": 1.8, "Na–F": 2.15}, "neighbours": {"Na1": "6 F (4 at 2.15 and 2 at 2.16 Å) [NaF₆ octahedron, angles 84 to 96°]", "Na2": "12 F at 2.57 to 3.03 Å [NaF₁₂ cuboctahedron]", "Al": "6 F at 1.80 Å [AlF₆ octahedron]", "F1": "1 Al at 1.80 Å and 5 Na (1 at 2.16, 2 at 2.72 and 2 at 2.89 Å)", "F2": "1 Al at 1.80 Å and 5 Na (1 at 2.15, 2 at 2.57 and 2 at 3.03 Å)"}, "shortest_distances_of_other_pairs_Å": {"Na–Al": 3.23, "Na–Na": 3.34}, "lowest_mixture_of_other_formulas": [{"formula": "Na5Al3F14", "space_group": "P4/mnc", "share_of_atoms": 0.733, "formation_energy_eV_per_atom": -3.521, "structure_is_from": "the Materials Project"}, {"formula": "NaF", "space_group": "Fm-3m", "share_of_atoms": 0.267, "formation_energy_eV_per_atom": -2.951, "structure_is_from": "the Materials Project"}], "energy_above_that_mixture_meV_per_atom": 34}, "measured": ["Measured on Na3AlF6 (α, cryolite, P21/c): density 2.97 g/cm³.", "Measured on Na3AlF6 (cryolite, monoclinic, P21/c): density 2.9 g/cm³.", "Measured on Na3AlF6 (cryolite, P21/c): density 2.97 g/cm³ (298 K).", "Measured on Na3AlF6 (cryolite, P21/c): formation enthalpy -3318 kJ/mol (298 K).", "Measured on Na3AlF6 (cryolite, monoclinic, P21/c): formation enthalpy -3297 kJ/mol, or -3.417 eV/atom (298 K).", "Measured on Na3AlF6 (II): formation enthalpy -3.294 eV/atom.", "Measured on Na3AlF6 (P21/c): volume 11.79 Å³/atom (295 K, diffraction).", "Measured on Na3AlF6 (P21/c): volume 11.72 Å³/atom (diffraction).", "Measured on Na3AlF6 (P21/c): volume 11.75 Å³/atom (diffraction)."], "notes_on_the_results": {"notes": ["Through its 6 F, Na1 shares faces with 8 Na, and corners with 6 Al. Through its 12 F, Na2 shares faces with 10 Na and 4 Al, and corners with 12 Na. Through its 6 F, Al shares faces with 8 Na, and corners with 6 Na.", "The crystal lies 68 meV per atom above another structure of this formula, a measured one (COD 9012281) in space group P2_1/c. That structure has a formation energy of −3.403 eV per atom and 11.5 Å³ per atom, and is listed with 20 atoms in its primitive cell. On its own mesh of k-points, that structure's gap is 8.0 eV in r²SCAN.", "The relaxed crystal is itself among the listed phases, one from the Materials Project, and the Materials Project or the COD lists a sample in its space group.", "No moments survive from a start with parallel spins.", "The band gap is direct, at Γ."]}, "run_times": {"relaxation_and_ground_state": ["r²SCAN single point, 2 runs (10 atoms): 7 s (72 k-points, spin-polarised) and 9 s (300 k-points) on 4 vCPUs (AMD EPYC).", "r²SCAN relaxation (10 atoms, 72 k-points, 5 steps): 11 s on 4 vCPUs (AMD EPYC).", "r²SCAN single point with band energies, 2 runs (10 atoms, 72 k-points): 7 s (bands at 14 k-points) and 9 s (bands at 95 k-points) on 4 vCPUs (AMD EPYC).", "Together these used 2.9 vCPU-minutes."]}}